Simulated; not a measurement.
{"formula": "SrHgPb", "space_group": "P6_3mc", "property": "surface energy and work function", "of": {"face": "(0 0 0 1)", "terminations": ["Hg, with Pb at 0.77 Å beneath it as cut", "Sr, with Pb at 1.77 Å beneath it as cut"]}, "method": {"name": "r²SCAN on a slab", "program": "dft", "known_error": "In our r²SCAN tests, work functions were 0.2 eV too low on average and up to 0.7 (37 faces of 16 crystals), and five elements' mean surface energies within 21% of measurement; compounds' are untested."}, "notes": ["The surface stress is rough: in our test on one face of a metal, it went from 0.8 to 1.9 N/m with the mesh and the thickness.", "The cut breaks 13.6 Sr–Hg (3.33 Å), 13.6 Sr–Pb (3.76 Å), 4.5 Hg–Pb (3.38 Å) and 4.5 Sr–Sr (4.15 Å) bonds per nm², for the two new faces together.", "The slab's two sides differ, so its energy and stress are their means, and any pair of numbers is in the order of the terminations.", "The slab is bare and stoichiometric. A learned potential (PET-OMat) chose its cut and starting positions, from which r²SCAN relaxed it, with its middle held. A reconstruction may have been missed, and no other thickness was tried.", "The values leave out spin–orbit coupling."], "caution": "The crystal's structure or ground state is in some doubt; see the notes after the results.", "structure": {"cell": {"a": 5.047, "c": 8.3}, "sites": [["Sr", "2a", 0, 0, 0], ["Hg", "2b", "1/3", "2/3", 0.1933], ["Pb", "2b", "1/3", "2/3", 0.7864]], "relaxed_in": "r²SCAN", "starting_structure": "a calculated one from the Materials Project", "slab": {"atoms": 12, "thickness_A": 16.6, "surface_cell": {"a": 5.05, "b": 5.05, "gamma": 120.0}}}, "values": {"mean_surface_energy_J_per_m2": 0.62, "work_function_eV": [4.14, 2.2], "mean_tensile_surface_stress_averaged_over_directions_N_per_m": -0.2, "outer_atoms_move_out_from_slab_middle_A": [{"Hg": -0.67}, {"Sr": -0.11}]}, "ground_state": {"method": "r²SCAN", "program": "dft", "energy_above_hull_meV_per_atom": 0, "magnetic_order": "none"}, "notes_on_the_results": {"notes": ["Another cut of this face gives 0.7 J/m², as the mean of its two sides.", "The remaining notes are on the crystal's structure and ground state.", "Learned potentials relaxed some other structures of this formula and put them higher, and DFT didn't calculate them, so one may still be lower.", "Spin–orbit coupling takes the ground state's density of states at the Fermi level from 0.12 to 0.16 per eV per atom."]}, "run_times": {"this_property": ["The learned potential PET-OMat, first guess at the structure, which DFT may not use (6 atoms): 10 s on 4 vCPUs (AMD EPYC).", "The learned potential PET-OMat, screening and relaxations of candidate slabs, 3 runs (at most 112 atoms): from 29 s (1 face) to 4.2 min (12 faces) on 16 vCPUs (AMD EPYC), summing to 5.7 min.", "r²SCAN relaxation in a fixed cell, 6 runs (cell with vacuum): from 13 s (12 atoms, 64 k-points, 4 steps) to 9.4 min (60 atoms, 12 k-points, 14 steps) on 16 vCPUs (AMD EPYC), summing to 16 min.", "r²SCAN single point, 7 runs: from 31 s (12 atoms, 616 k-points) to 4.4 min (60 atoms, 30 k-points, cell with vacuum) on 16 vCPUs, summing to 10 min.", "r²SCAN single point, 4 runs: from 30 s (6 atoms, 968 k-points) to 2.0 min (6 atoms, 1,210 k-points) on 4 vCPUs (AMD EPYC), summing to 4.8 min.", "Together these used 8.9 vCPU-hours.", "These runs were for 6 cuts of its faces together."]}}